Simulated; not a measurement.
{"formula": "La2Pd4Ga3Sb", "space_group": "P-4m2", "property": "electric field gradients and quadrupole couplings", "method": {"name": "r²SCAN", "program": "our DFT code", "known_error": "In our tests on 74 crystals, 83 quadrupole couplings of various elements lay typically 10% from the measured ones, and within 25% four times in five, though small ones can be far off."}, "notes": ["The gradients are for atoms at rest. Vzz is the tensor's principal value of largest size. A coupling is the size of eQVzz/h, for the isotope's tabulated quadrupole moment Q (Stone, IAEA, INDC(NDS)-0833, 2021). A site's number counts its element's sites in the structure's order.", "Spin–orbit coupling is left out, which can move the gradients at and beside Sb. In our tests it moved some heavy elements' by next to nothing, and Bi's in Bi₂Se₃ by over half."], "caution": "Some of these results are doubtful; see the notes after them.", "values": {"sites": {"La": {"Vzz_1e21_V_per_m2": -2.73, "asymmetry": 0.98, "isotope": "139La", "quadrupole_coupling_size_MHz": 13.6, "highest_NQR_line_MHz": 2.61}, "Pd1": {"Vzz_1e21_V_per_m2": 8.59, "asymmetry": 0.0, "isotope": "105Pd", "quadrupole_coupling_size_MHz": 137, "highest_NQR_line_MHz": 41.1}, "Pd2": {"Vzz_1e21_V_per_m2": 9.65, "asymmetry": 0.0, "isotope": "105Pd", "quadrupole_coupling_size_MHz": 154, "highest_NQR_line_MHz": 46.2}, "Pd3": {"Vzz_1e21_V_per_m2": 2.33, "asymmetry": 0.13, "isotope": "105Pd", "quadrupole_coupling_size_MHz": 37.2, "highest_NQR_line_MHz": 11.1}, "Ga1": {"Vzz_1e21_V_per_m2": -7.38, "asymmetry": 0.0, "isotope": "69Ga", "quadrupole_coupling_size_MHz": 30.5, "highest_NQR_line_MHz": 15.3}, "Ga2": {"Vzz_1e21_V_per_m2": -3.06, "asymmetry": 0.11, "isotope": "69Ga", "quadrupole_coupling_size_MHz": 12.7, "highest_NQR_line_MHz": 6.35}, "Sb": {"Vzz_1e21_V_per_m2": -15.3, "asymmetry": 0.0, "Vzz_axis": "along c", "isotope": "121Sb", "quadrupole_coupling_size_MHz": 201, "highest_NQR_line_MHz": 60.4}}}, "structure": {"cell": {"a": 4.517, "c": 10.028}, "sites": [["La", "2g", 0, 0.5, 0.2439], ["Pd", "1a", 0, 0, 0], ["Pd", "1b", 0.5, 0.5, 0], ["Pd", "2g", 0, 0.5, 0.6369], ["Ga", "1c", 0.5, 0.5, 0.5], ["Ga", "2g", 0, 0.5, 0.8849], ["Sb", "1d", 0, 0, 0.5]], "relaxed_in": "r²SCAN", "starting_structure": "a calculated one from the Alexandria database"}, "ground_state": {"method": "r²SCAN", "program": "our DFT code", "energy_above_hull_meV_per_atom": 83, "magnetic_order": "none"}, "notes_on_the_results": {"notes": ["By Löwdin's projections, Sb's p orbital along the axis of Vzz holds 1.24 electrons, and the two across it 1.08 each on average. These counts move charge from anions to cations, so they compare only between sites with like neighbours, and to about 0.03 electron. In our tests an imbalance of under 0.2 electron followed the gradient poorly.", "The gradient at Pd1, Pd2 and Pd3 is what is left of large parts that cancel. In our repeats of gradients over 0.3 × 10²¹ V/m² that passed our other checks, our DFT code's and VASP's sizes differed by over a quarter at 3 of 36 sites of Pd and 12 of 55 of Pt.", "At La, Pd1, Pd2, Pd3, Ga1 and Ga2, a coarser mesh of k-points may change the gradient by up to a quarter, or by 0.04 × 10²¹ V/m² where it is small.", "Where the asymmetry is near 1, Vzz's sign and axis say little."]}, "run_times": {"this_property": ["Our DFT code, r²SCAN single point with electric field gradients, 2 runs (10 atoms): 17 s (968 k-points) and 30 s (1,960 k-points) on 16 vCPUs (AMD EPYC).", "Our DFT code, r²SCAN single point (10 atoms, 432 k-points): 44 s on 4 vCPUs (AMD EPYC).", "Together these used 15 vCPU-minutes."]}}